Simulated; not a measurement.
{"title": "Diffusion of Ag through RuAl, by Al vacancies", "series": ["Ag in intermetallic compounds, on a host atom's site", "Guests in RuAl, on the Al site"], "method": "Plane-wave PAW DFT in our DFT code, in a neutral periodic cell of the ideal crystal, of fixed size, at 0 K, with no zero-point energy or spin–orbit coupling. The learned potentials PET-MAD-S 1.6 and PET-OMat-S 1.0 proposed starting structures, and give none of the values. r²SCAN relaxed them with quicker settings: a 2×2×2 k-mesh, a smearing of 0.2 eV, coarser grids, larger cores for a host's late metals, and plane waves that fade out around 390 eV. r²SCAN's energies are single points at those structures, on a 5×5×5 mesh (interpolated from a coarser one) with that cutoff at 450 eV and a search for lower electronic and magnetic states, and are extrapolated from a smearing of 0.1 eV to none. PBEsol, RPBE and optB86b-vdW gave single points on the coarse mesh, with spin only where r²SCAN has moments and with those structures stretched to each one's own lattice, and take r²SCAN's correction for the mesh.", "search": "As the barrier was high, each potential led a search of its own. In the one that is kept, the potential found 13 forms and tried 73 paths between them. Over both, r²SCAN made 37 relaxations, screened the saddles that could matter by single points, and made 18 climbing-image elastic bands, from bent starts. No saddle's vibrations were calculated. The search allows one vacancy, within 5.4 Å of the guest, and at most one host atom on a wrong site, so it leaves out clusters of vacancies. This is diffusion through the perfect lattice, while in a real film grain boundaries are often much faster.", "definitions": "The migration barrier is the highest saddle of the lowest path found on which the guest can travel without end, over the defect's lowest form. The pair has to travel as a whole, so the vacancy must also get round the guest, or leave it and come back. A binding energy is positive where the two attract. The activation energies are the highest saddle over the lone guest on its site, with and without the cost of making the vacancy, and hold at low temperature while few guests are paired. But where a vacancy costs less than the binding energy, most guests on these sites are paired in equilibrium, so the one with equilibrium vacancies counts from the pair, and equals the migration barrier. Clusters aren't allowed for. A guest that prefers another sort of site has to pay that difference too. A removed host atom goes to a reservoir at either of two limits. Each is where the host meets that pure element (hexagonal close-packed Ru; face-centred cubic Al) or, if that comes first, where the other element's vacancies cost nothing. Each method has its own limits, which are named as in r²SCAN. These are outer bounds, which ignore antisites, the host's other compounds and any that the guest would form. A relaxation volume is by how much the defect would swell a free crystal, and directions are on the conventional cell's three axes.", "known_errors": "Against measurements, the main method's activation energies with equilibrium vacancies, taken at a pure element's chemical potential or midway between the two and not at these records' narrower limits, were 51% off on average (2.25 eV, and at worst 101% too high, for Mo in MoSi₂) for 10 cases in TiC, ZrC, NbC, NiAl, MoSi₂, TiSi₂, CoSi₂ and TiN, and 9 were too high. That misses our mark for the values. The other functionals erred alike. The cell's size and the search's limits explain a part. The rest, which wasn't tested, is probably that real samples are off stoichiometry, and diffuse by clusters of defects or along boundaries. So diffusion in a real film may be many decades faster. The barrier wasn't checked apart from the other terms. In tests, a final mesh 1.6 times as dense moved 9 barriers by 0.01 eV on average (0.4% of their size, and 0.03 eV at most), and 21 vacancies' formation energies by 0.03 eV on average (1.4% of their size, and 0.13 eV at most). Cells of twice the size moved 14 barriers by 0.09 eV on average (3.0% of their size, and 0.39 eV at most), and 12 vacancies' formation energies by 0.07 eV on average (2.3% of their size, and 0.29 eV at most). VASP in our DFT code's place moved 7 barriers by 0.01 eV on average (0.3% of their size, and 0.02 eV at most), and 4 vacancies' formation energies by 0.01 eV on average (0.3% of their size, and 0.02 eV at most). The search can miss a lower path or form. Of 53 routes that a test searched again, twice as hard and with other potentials, 4 ended with a saddle or a resting form over 0.1 eV lower, and 2 with one that much higher, by up to 23% of the barrier. Binding energies are less sure in proportion. The denser mesh moved 7 of them by 0.03 eV on average (9% of their size, and 0.06 eV at most), and the larger cells moved 10 by 0.04 eV (10%, and 0.14 eV at most).", "doubts": ["Some of these results are doubtful; see the notes after them."], "host": {"name": "RuAl", "structure": "CsCl type", "space_group": "Pm-3m (221)", "r²SCAN lattice constants, Å": [2.983, 2.983, 2.983], "r²SCAN bulk modulus, GPa": 220, "supercell": "108 sites, at least 12.66 Å from their images", "formation energy, eV per atom": {"r²SCAN": -0.71, "PBEsol": -0.63, "RPBE": -0.63, "optB86b-vdW": -0.63}, "r²SCAN mean Bader charges, e": {"Ru": -2.12, "Al": 2.12}, "r²SCAN chemical potentials, in eV from the pure elements'": {"Ru-rich": {"Ru": 0.0, "Al": -1.42}, "Al-rich": {"Ru": -1.42, "Al": 0.0}}}, "values": {"migration barrier, eV": {"r²SCAN": 3.41, "PBEsol": 3.58, "RPBE": 3.14, "optB86b-vdW": 3.37}, "vacancy's formation energy, eV": {"against pure Al": {"r²SCAN": 3.77, "PBEsol": 3.79, "RPBE": 3.54, "optB86b-vdW": 3.7}, "Ru-rich": {"r²SCAN": 2.35, "PBEsol": 2.54, "RPBE": 2.27, "optB86b-vdW": 2.45}, "Al-rich": {"r²SCAN": 3.77, "PBEsol": 3.79, "RPBE": 3.54, "optB86b-vdW": 3.7}}, "activation energy with equilibrium vacancies, eV": {"Ru-rich": {"r²SCAN": 5.3, "PBEsol": 5.66, "RPBE": 4.92, "optB86b-vdW": 5.35}, "Al-rich": {"r²SCAN": 6.73, "PBEsol": 6.91, "RPBE": 6.19, "optB86b-vdW": 6.61}}, "the lone vacancy": "It rebuilds itself, which gains 0.94 eV in r²SCAN with the quicker settings. Empty or shared site: Ru. An atom of Ru stands on a site of Al.", "binding energy of the lowest pair, eV": {"r²SCAN": 0.45, "PBEsol": 0.46, "RPBE": 0.49, "optB86b-vdW": 0.46}, "activation energy at a fixed concentration of vacancies, eV": {"r²SCAN": 2.96, "PBEsol": 3.12, "RPBE": 2.65, "optB86b-vdW": 2.9}, "the path's highest hop that moves the guest": {"note": "Only converged hops that the travel needs count here, and not any that merely lead to its start, so the printed path can have a higher one.", "in which": "the guest moves 2.22 Å", "its top over the lowest pair, eV": {"r²SCAN": 0.83, "PBEsol": 0.9, "RPBE": 0.73, "optB86b-vdW": 0.8}}, "directions": "That barrier is for travel in all three dimensions.", "agreement": "r²SCAN, PBEsol, RPBE and optB86b-vdW put the migration barrier from 3.14 to 3.58 eV, a spread of 13% of r²SCAN's value."}, "rates": {"about": "Each is log₁₀ of a rate in s⁻¹, as ν exp(−E/kT) with that functional's energy. ν is 4.3 THz, the frequency in a sine-shaped well of the limiting hop's r²SCAN height, length and mass. That leaves out the entropy and the number of equivalent hops, which can add two or more decades, and an error of 0.1 eV is 0.75 decades at 400 °C.", "one pair's passages over the highest saddle": {"100 °C": {"r²SCAN": -33.4, "PBEsol": -35.7, "RPBE": -29.7, "optB86b-vdW": -32.8}, "400 °C": {"r²SCAN": -12.9, "PBEsol": -14.2, "RPBE": -10.9, "optB86b-vdW": -12.6}, "800 °C": {"r²SCAN": -3.4, "PBEsol": -4.2, "RPBE": -2.1, "optB86b-vdW": -3.2}}}, "the lowest form, in r²SCAN": {"form": "The guest is on a site of Al, 0.23 Å from its centre. Empty or shared site: Ru (2.4 Å from the guest). An atom of Ru (4.7 Å from the guest) stands on a site of Al.", "guest's nearest atoms' distances, Å": {"Ru": [2.6, 2.6, 2.6, 2.68, 2.68, 2.68, 2.76], "Al": [2.85, 2.86, 2.86, 3.13, 3.14, 3.14]}, "guest's Bader charge, e": -0.24, "guest's Bader volume, Å³": 16.1, "guest's moment, μB": -0.01, "relaxation volume, Å³": 2.5, "atoms around the guest (x y z from it, Å)": "Ru -1.40 1.39 -1.70; Ru -1.39 -1.70 1.40; Ru 1.70 1.39 1.40; Ru 1.62 -1.62 1.37; Ru 1.63 1.37 -1.63; Ru -1.37 -1.63 -1.62; Ru 1.59 -1.59 -1.59; Al 0.15 2.85 -0.15; Al 0.15 -0.15 2.85; Al -2.85 -0.15 -0.15; Al 0.13 -0.13 -3.13; Al 3.13 -0.13 -0.13; Al 0.13 -3.13 -0.13"}, "the highest saddle, in r²SCAN": {"on a hop in which": "an atom of Ru moves 2.88 Å", "that atom's nearest atoms' distances, Å": {"Ru": [2.29, 2.3, 2.36], "Ag": [2.65], "Al": [2.98, 2.98]}, "guest's nearest atoms' distances, Å": {"Al": [2.64, 2.64, 2.69, 2.69, 2.71, 2.71], "Ru": [2.65, 2.91, 2.91, 2.92, 2.93, 2.97, 3.13]}, "guest's Bader charge, e": -0.77, "guest's Bader volume, Å³": 18.3, "guest's moment, μB": 0.0, "relaxation volume, Å³": 7.2, "atoms around the guest (x y z from it, Å)": "Al -1.58 -1.50 1.49; Al 1.58 -1.50 1.49; Ru 0.00 1.74 -2.00; Al 1.54 1.56 1.56; Al -1.54 1.56 1.56; Al 1.59 -1.57 -1.53; Al -1.59 -1.57 -1.53; Ru 2.91 0.11 -0.10; Ru -2.91 0.11 -0.10; Ru 0.00 -2.92 -0.04; Ru 0.00 0.03 2.93; Ru 0.00 2.97 0.01; Ru 0.00 -0.26 -3.12"}, "path": {"about": "Energies here are r²SCAN's with the quicker settings, over form A, which is the lowest with the final ones. These hops can be repeated without end, and each round advances the guest by 1.72 Å along [1 1 -1] on average.", "forms": {"A": {"energy, eV": 0.0, "form": "The guest is on a site of Al, 0.23 Å from its centre. Empty or shared site: Ru (2.4 Å from the guest). An atom of Ru (4.7 Å from the guest) stands on a site of Al."}, "B": {"energy, eV": 0.2, "form": "The guest is on a site of Ru, 0.16 Å from its centre. Empty or shared site: Al (2.4 Å from the guest). An atom of Ru (2.8 Å from the guest) stands on a site of Al."}, "C": {"energy, eV": 0.27, "form": "The guest is on a site of Ru, 0.15 Å from its centre. Empty or shared site: Al (2.4 Å from the guest). An atom of Ru (2.7 Å from the guest) stands on a site of Al."}, "D": {"energy, eV": 0.05, "form": "The guest is on a site of Al, 0.23 Å from its centre. Empty or shared site: Ru (2.4 Å from the guest). An atom of Ru (3.8 Å from the guest) stands on a site of Al."}, "E": {"energy, eV": 1.31, "form": "The guest is on a site of Al, 0.05 Å from its centre. Empty site: Al (4.2 Å from the guest)."}, "F": {"energy, eV": 0.12, "form": "The guest is on a site of Ru, 0.09 Å from its centre. Empty or shared site: Al (2.5 Å from the guest). An atom of Ru (2.7 Å from the guest) stands on a site of Al."}}, "hops": [{"from": "A", "to": "B", "in which": "the guest moves 2.2 Å", "top, eV": 0.9}, {"from": "B", "to": "C", "in which": "an atom of Al moves 3.13 Å", "top, eV": 3.23}, {"from": "C", "to": "D", "in which": "the guest moves 2.22 Å", "top, eV": 0.82}, {"from": "D", "to": "E", "in which": "an atom of Ru moves 2.17 Å", "top, eV": 1.56}, {"from": "E", "to": "D", "in which": "an atom of Ru moves 2.17 Å", "top, eV": 1.56}, {"from": "D", "to": "C", "in which": "the guest moves 2.22 Å", "top, eV": 0.82}, {"from": "C", "to": "F", "in which": "an atom of Al moves 3.12 Å", "top, eV": 3.03}, {"from": "F", "to": "F", "in which": "an atom of Ru moves 2.88 Å", "top, eV": 3.32}, {"from": "F", "to": "C", "in which": "an atom of Al moves 3.12 Å", "top, eV": 3.03}, {"from": "C", "to": "B", "in which": "an atom of Al moves 3.13 Å", "top, eV": 3.23}, {"from": "B", "to": "A", "in which": "the guest moves 2.2 Å", "top, eV": 0.9}]}, "notes_on_the_results": {"doubts": ["The final run for the lowest pair fell 0.06 eV into another electronic or magnetic state, and the atoms weren't relaxed again.", "With the quicker settings r²SCAN also found a structure 0.11 eV under the lowest pair, in which two or more host atoms are on wrong sites. It isn't counted.", "The final run for another saddle fell 0.21 eV into another electronic or magnetic state, and the atoms weren't relaxed again.", "A host atom's hop limits the path, and atoms can take wrong sites well under its top. Cycles with two host atoms on wrong sites weren't tried, so the barrier is an upper bound.", "The final run for the lone vacancy fell 0.07 eV into another electronic or magnetic state, and the atoms weren't relaxed again."]}, "run_times": ["r²SCAN relaxation of the perfect supercell, in our DFT code (108 atoms): 33 s on 16 vCPUs (AMD EPYC).", "r²SCAN single points at the full cutoff, on the fine mesh with a search for lower electronic states, and on the coarse mesh, in our DFT code, 9 runs (107 to 108 atoms): 963 to 3,828 s each on 16 vCPUs (AMD EPYC, Intel Xeon).", "single points in PBEsol, RPBE, optB86b-vdW, in our DFT code, 4 runs (107 to 108 atoms): 70 to 6,264 s each on 8 vCPUs (AMD EPYC, Intel Xeon).", "relaxations of a reference crystal or molecule in each functional, in our DFT code, 8 runs (2 to 4 atoms): 5 to 14 s each on 8 vCPUs (AMD EPYC).", "a search for forms and paths with the learned potential PET-MAD-S 1.6, which only proposes structures (107 atoms): 770 s on 8 vCPUs (AMD EPYC).", "a stretch of the search for the lowest path, which is many r²SCAN relaxations and elastic bands, in our DFT code, 2 runs (107 atoms): 2,094 to 2,364 s each on 16 vCPUs (AMD EPYC, Intel Xeon).", "a search for forms and paths with the learned potential PET-OMat-S 1.0, which only proposes structures (107 atoms): 561 s on 8 vCPUs (AMD EPYC).", "a search for single sites' forms with the learned potential PET-MAD-S 1.6, which only proposes structures, 2 runs (107 to 108 atoms): 70 to 123 s each on 4 vCPUs (AMD EPYC, Intel Xeon).", "r²SCAN relaxations of one site, in our DFT code, 2 runs (107 to 108 atoms): 36 to 65 s each on 8 vCPUs (AMD EPYC)."]}